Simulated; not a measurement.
{"formula": "CoPd5", "space_group": "Cmmm", "property": "relaxed structure and formation energy", "method": {"name": "r²SCAN", "program": "dft", "known_error": "On magnetic metals in our tests, it missed measured formation enthalpies by 0.08 eV per atom and volumes by 2% on average. Its competing phases and elements may have used one too. Put on one zero, their energies agreed within 0.13 meV per atom in nine of ten, but about one magnetic run in fifty ended in another state."}, "notes": ["A learned potential took the relaxation's first steps, and DFT finished it. No distortion of lower symmetry was looked for, except any that an order of spins or orbitals brings, so the crystal may be unstable against one.", "The hull is built from a list of measured and predicted phases of these elements, in the same method. Most of those were relaxed by a learned potential and then loosely by DFT, which in a few left the potential's cell as it was.", "In our tests the cohesive energies of 22 transition metals missed by 0.4 eV per atom on average, and a compound carries its elements' errors in proportion.", "The states at the Fermi level are averaged over about 0.1 eV.", "A label such as Pd1 counts that element's sites, in the structure's order.", "The formation energy is relative to ferromagnetic fcc Co (lower in r²SCAN than its usual form) and fcc Pd (ferromagnetic in r²SCAN, unlike the real metal; the moments lower it by about 10 meV per atom).", "Our list of phases has no other structure of this formula, so none was compared.", "r²SCAN puts the magnetic metals Cr, Fe and Co too low in energy beside many of their compounds, so one that has been made can seem unstable, most of all where that element is among its competing phases. In our tests, the formation energies of CoSb, Co₂P, Zr₂Co, HfCo₂, FeGe, FeSi and Cr₃Si lay about 0.1 to 0.2 eV per atom above measured ones, but those of Pt's alloys with Cr or Fe (CrPt₃, FePt, FePt₃ and Fe₃Pt) lay about as far below.", "r²SCAN can give a metal moments that are too large, or that the real one lacks, and can choose the wrong order."], "structure": {"cell": {"a": 3.862, "b": 11.585, "c": 3.885}, "sites": [["Co", "2a", 0, 0, 0], ["Pd", "2c", 0.5, 0, 0.5], ["Pd", "4i", 0, 0.3379, 0], ["Pd", "4j", 0, 0.1643, 0.5]], "relaxed_in": "r²SCAN", "before_relaxation": {"source": "a calculated one from the Alexandria database", "space_group": "Cmmm", "cell": {"a": 3.878, "b": 11.693, "c": 3.91}, "sites": [["Co", "2a", 0, 0, 0], ["Pd", "2c", 0.5, 0, 0.5], ["Pd", "4i", 0, 0.338, 0], ["Pd", "4j", 0, 0.1633, 0.5]]}}, "values": {"formation_energy_eV_per_atom": -0.018, "energy_above_hull_meV_per_atom": 4, "cohesive_energy_eV_per_atom": 4.22, "band_gap_eV": 0.0, "states_at_fermi_level_per_eV_per_atom": 0.79, "unenhanced_sommerfeld_coefficient_mJ_per_K2_per_mol_of_atoms": 1.85, "density_g_per_cm3": 11.29, "volume_Å3_per_atom": 14.48, "magnetic_order": "ferromagnetic", "kind_of_order_is_decided_in_this_method": true, "net_moment_μB_per_formula_unit": 3.98, "dimensions_of_bonding": 3, "is_polar": false, "nearest_neighbours_Å": {"Co–Pd": 2.69, "Pd–Pd": 2.7}, "neighbours": {"Co": "12 Pd (4 at 2.69, 4 at 2.72 and 4 at 2.74 Å) [cuboctahedron]", "Pd1": "8 Pd (4 at 2.70 and 4 at 2.71 Å) and 4 Co at 2.74 Å [cuboctahedron]", "Pd2": "2 Co at 2.69 Å and 10 Pd at 2.70 to 2.81 Å [cuboctahedron]", "Pd3": "10 Pd at 2.71 to 2.80 Å and 2 Co at 2.72 Å [cuboctahedron]"}, "shortest_distances_of_other_pairs_Å": {"Co–Co": 3.86}, "lowest_mixture_of_other_formulas": [{"formula": "CoPd8", "space_group": "I4/mmm", "share_of_atoms": 0.75, "formation_energy_eV_per_atom": -0.021, "structure_is_from": "OQMD"}, {"formula": "CoPd2", "space_group": "I4/mmm", "share_of_atoms": 0.25, "formation_energy_eV_per_atom": -0.025, "structure_is_from": "Alexandria"}], "energy_above_that_mixture_meV_per_atom": 4}, "notes_on_the_results": {"notes": ["The relaxed crystal is itself among the listed phases, one from Alexandria."]}, "run_times": {"relaxation_and_ground_state": ["The learned potential PET-OMat, first guess at the structure, which DFT may not use (6 atoms): 9 s on 4 vCPUs (Intel Xeon).", "r²SCAN single point, 10 runs: from 7 s (6 atoms, 378 k-points, light settings) to 36 s (6 atoms, 972 k-points, spin-polarised) on 4 vCPUs (AMD EPYC), summing to 3.7 min.", "r²SCAN single point, 4 runs (spin-polarised): from 15 s (12 atoms, 270 k-points, light settings) to 25 s (12 atoms, 486 k-points) on 16 vCPUs (AMD EPYC), summing to 84 s.", "r²SCAN relaxation, 3 runs (spin-polarised): from 17 s (6 atoms, 480 k-points, 5 steps) to 31 s (12 atoms, 486 k-points, 4 steps) on 16 vCPUs (AMD EPYC), summing to 69 s.", "r²SCAN single point (6 atoms, 378 k-points, spin-polarised, light settings): 37 s on 4 vCPUs (AMD EPYC).", "r²SCAN single point with band energies (6 atoms, 972 k-points, bands at 375 k-points, spin-polarised): 23 s on 16 vCPUs (AMD EPYC).", "Together these used 65 vCPU-minutes."]}}